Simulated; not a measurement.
{"material": "rutile TiO₂ with 1 Nd for Ti and 1 F for O in 8 formula units, in the lowest arrangement found, stress-free", "wanted": "its permittivity, soft modes and gap, as a capacitor's dielectric", "series": ["rutile TiO₂ with 1 M for Ti and 1 F for O in 8 formula units, in the lowest arrangement found, stress-free: M changes", "rutile TiO₂ with 1 Nd for Ti in 8 formula units, made neutral, in the lowest arrangement found, stress-free: what makes it neutral changes", "rutile TiO₂ with n times 1 Nd for Ti and 1 F for O, in the lowest arrangement found, stress-free: the share changes"], "method": "Plane-wave PAW DFT in VASP 6.6.1 (a patched build, r10), at 0 K and without spin, in a neutral periodic cell, Ti₇NdO₁₅F. It has a cutoff of 600 eV, mostly the GW potentials, a correction for Pulay stress, and 16 k-points, moved a quarter of a step off Γ. The 4f shell of Nd is held in the core. The learned potential PET-MAD relaxed all 5 distinct arrangements of the added and missing atoms. It then searched for distortions from 184 shaken starts, and PBEsol relaxed its lowest 4 minima and went on from the lowest. The arrangements had two searches, of which the second and longer favoured symmetric ones, and replaced the first only if PBEsol put it 3 meV per formula unit lower. Each functional relaxed the atoms and the lattice itself, and went on downhill wherever a vibration at Γ was unstable, alone or with a strain, whose stiffness was taken from the learned potential. So only distortions with this cell's period were tried. Force constants are by central differences: along all 69 directions in PBEsol, and along the soft and polar ones (11 in r²SCAN+rVV10 and 12 in the LDA) in the others, with PBEsol's between the rest. Optical permittivities and Born charges are by perturbation theory, which VASP doesn't have for meta-GGAs. So each permittivity that is labelled r²SCAN+rVV10 has that functional's structure and forces, but PBEsol's optical part and Born charges on that structure. For fields of 1 MV/cm, the atoms are relaxed at fixed strain under the field's forces on their zero-field Born charges, with the symmetry that the field leaves. Gaps are on a finer mesh through Γ. A hybrid's is for the r²SCAN+rVV10 structure, as PBEsol's gap there plus the hybrid's change from it on a coarse mesh. The dielectric-dependent hybrid is PBE0 with its share of exact exchange set to 1 over PBEsol's mean optical permittivity there.", "definitions": "Permittivities are relative and at fixed strain, for one domain with classical ions at 0 K, and have no part from moving walls, hopping defects or carriers. a, b and c are the conventional axes of the ideal rutile structure, as this cell deforms them. Where it shears them, values along a, b and c are along the three perpendicular directions that lie nearest to them. A mean is a third of the trace. A numerical range is for every force constant being 0.1 eV/Å² stiffer or softer, and a permittivity is given as over a value where a direction that carries a dipole is too flat to resolve. The permittivity between two fields is the change in electric displacement over the change in field, each applied to the relaxed cell. An axis's soft mode is the lowest transverse vibration that gives at least a tenth of the ions' permittivity along it, or else the one that gives most. Where several give about a tenth, a slight change in the forces can change which that is. A negative frequency is an imaginary one. A polar distortion is one that allows a polarisation which the ions on their ideal sites wouldn't, and may be only a dopant's off-centring. Shifts are from the nearest ideal sites, less the anions' mean shift. Their polarisation has no part from the electrons, and includes that of the atoms that move around a dopant or vacancy, which isn't ferroelectricity. Space groups hold within 0.012 Å, and coordinations are Hoppe's effective ones. A cell's framework is the bonds of the cations on Ti's sites, up to 1.3 times each one's mean length. The cell counts as its phase while it keeps most of the ideal framework's bonds, gains few others, and keeps roughly its shape, so it may be tilted, distorted, or rebuilt around a dopant.", "known_errors": ["Against measurements, where the first method is judged by marks that were set beforehand. In these checks alone, a cell with any polar distortion counts as having a 1/ε of 0, since none of the measured crystals is ferroelectric.", "1/ε of rutile, anatase, SnO₂ and GeO₂ at room temperature, in r²SCAN+rVV10, PBEsol and the LDA: 7 values are off by a mean 27%, 31% and 21%, or with signs −23%, −31% and −19% (mark 20%). That misses.", "1/ε of rutile, titanates and BaZrO₃ under 50 K, in r²SCAN+rVV10, PBEsol and the LDA: 6 values are off by a mean 32%, 49% and 31%, or with signs −27%, −49% and −2.7% (mark 20%). That misses.", "1/ε between undoped oxides or their axes, in r²SCAN+rVV10, PBEsol and the LDA: 20 changes are off by 23%, 24% and 26% of their mean size (mark 50%); the sign is right in 20, 20 and 20 of 20 (mark 80%). That passes. Scored again afterwards, with each polar cell's own permittivity: 20 changes are off by 24%, 26% and 26% of their mean size; the sign is right in 20, 19 and 20 of 20.", "1/ε with doping or alloying, in rutile, perovskites and MgO, where Al in rutile has only a sign, in r²SCAN+rVV10, PBEsol and the LDA: 7 changes are off by 132%, 122% and 136% of their mean size (mark 50%); the sign is right in 8, 5 and 7 of 10 (mark 80%). That misses. Scored again afterwards, with each polar cell's own permittivity: 7 changes are off by 62%, 72% and 63% of their mean size; the sign is right in 8, 6 and 7 of 10.", "SrTiO₃'s permittivity between ±1 MV/cm at room temperature, from a fit that is probably extrapolated, and which of two directions in rutile a field lowers more, in r²SCAN+rVV10, PBEsol and the LDA: 1 value is off by 39%, 54% and 17%, or with signs 39%, 54% and 17% (mark 30%); the sign is right in 1, 1 and 1 of 1 (mark 100%). That misses.", "Undoped oxides' soft modes at room temperature, in r²SCAN+rVV10, PBEsol and the LDA: 11 values are off by a mean 17%, 27% and 15%, or with signs −14%, −27% and −9% (mark 15%). That misses.", "Undoped oxides' lattice constants at room temperature, in r²SCAN+rVV10, PBEsol and the LDA: 12 values are off by a mean 0.2%, 0.3% and 1.2%, or with signs −0.2%, −0.3% and −1.2% (mark 0.5%). That passes.", "Undoped oxides' optical permittivity, which for the first method is PBEsol's on its structure, in r²SCAN+rVV10, PBEsol and the LDA: 7 values are off by a mean 15%, 16% and 15%, or with signs 15%, 16% and 15% (mark 10%). That misses.", "Undoped oxides' gaps, mostly optical ones, in HSE06, the dielectric-dependent hybrid, r²SCAN+rVV10, PBEsol and the LDA: 18 values are off by a mean 8%, 6%, 29%, 42% and 40%, or with signs −2.6%, 3.0%, −29%, −42% and −40% (mark 10%); 11 changes are off by 38%, 20%, 38%, 48% and 43% of their mean size (mark 50%); the sign is right in 10, 11, 10, 9 and 10 of 11 (mark 80%). That passes.", "Undoped rutile TiO₂ is much too soft here. Its permittivity in r²SCAN+rVV10 is about 270 along a and 440 along c, against a measured 90 and 167 at room temperature, and 115 and 251 at 4 K (Samara and Peercy). So it probably turns polar too readily with strain or dopants. In PBEsol even the stress-free crystal distorts, by its vibration at (½, ½, ¼), which the real one doesn't.", "A ferroelectric cell's permittivity is that of one frozen domain. So a dopant or strain that makes it more polar can lower it here, and yet raise it at room temperature, by bringing the Curie point nearer. No such permittivity has a check against measurements.", "A finer k-mesh moved a soft mode's force constant by up to 0.1 eV/Å² in rutile, anatase and SrTiO₃, which is about 3% of a permittivity of 100, and 30% of one of 1,000. Equivalent axes can differ by as much. Four cases were repeated whole on finer meshes, which moved their gaps by under 1%.", "In the first 63 repeats in Quantum ESPRESSO, with other potentials, PBEsol's 1/ε differed by a median 3%. Soft crystals differed more: KTaO₃'s permittivity was about 330 here and 2,500 there, and BaO's 109 and 75.", "A doped cell is one arrangement, and not an average over them. So the arrangement, and the cell's shape, can decide the sign of a change, and of a trend with the share.", "The learned potential slightly favours polar forms. Of the first 135 cells that were searched again from another seed, two ended lower, by 1 and 4 meV per formula unit. "], "doubts": ["Some of these results are doubtful; see the notes after them."], "static_permittivity_along_a_b_c": {"r²SCAN+rVV10": [32.5, 33.2, 51.4], "PBEsol": [33.6, 33.8, 47.4], "LDA": [29.9, 30.1, 43.8]}, "mean_static_permittivity": {"r²SCAN+rVV10": 39.0, "PBEsol": 38.3, "LDA": 34.6}, "principal_static_permittivities": {"r²SCAN+rVV10": [14.6, 48.7, 53.7], "PBEsol": [14.1, 46.8, 53.9], "LDA": [14.1, 43.1, 46.7]}, "optical_permittivity_along_a_b_c": {"PBEsol on the r²SCAN+rVV10 structure": [5.56, 5.53, 6.35], "PBEsol": [5.48, 5.43, 6.25], "LDA": [5.61, 5.56, 6.38]}, "along c (the most polarisable axis in PBEsol)": {"static_permittivity's_numerical_range": {"r²SCAN+rVV10": [50.0, 52.9], "PBEsol": [46.4, 48.5], "LDA": [43.0, 44.7]}, "permittivity_between_fields_of_±1_MV_per_cm": {"r²SCAN+rVV10": 51.4, "PBEsol": 47.4, "LDA": 43.9}, "polarisation_gained_in_each_field_uC_per_cm2": {"r²SCAN+rVV10": [4.34, 4.57], "PBEsol": [4.07, 4.14], "LDA": [3.75, 3.85]}, "energy_stored_in_each_field_J_per_cm3": {"r²SCAN+rVV10": [2.15, 2.3], "PBEsol": [2.02, 2.07], "LDA": [1.86, 1.93]}}, "soft_mode_along_a_b_c_per_cm": {"r²SCAN+rVV10": [222, 222, 113], "PBEsol": [213, 213, 213], "LDA": [226, 226, 121]}, "its_share_of_the_ions'_permittivity": {"r²SCAN+rVV10": [0.34, 0.36, 0.18], "PBEsol": [0.35, 0.29, 0.08], "LDA": [0.17, 0.18, 0.11]}, "the_cell's_lowest_and_highest_optical_vibration_per_cm": {"PBEsol": [93, 819]}, "gap_eV": {"r²SCAN+rVV10": 3.0, "PBEsol": 2.67, "LDA": 2.63, "HSE06": 4.22, "dielectric-dependent hybrid": 4.21}, "dielectric-dependent_hybrid's_share_of_exact_exchange": 0.172, "space_group": {"r²SCAN+rVV10": "P1, with a polar distortion", "PBEsol": "P1, with a polar distortion", "LDA": "P1, with a polar distortion"}, "a_b_c_A": {"r²SCAN+rVV10": [4.875, 4.897, 2.989], "PBEsol": [4.92, 4.959, 2.959], "LDA": [4.84, 4.873, 2.95]}, "angles_deg": {"r²SCAN+rVV10": [90.2, 90.0, 81.9], "PBEsol": [90.2, 90.1, 80.6], "LDA": [90.2, 90.1, 81.6]}, "volume_per_formula_unit_A3": {"r²SCAN+rVV10": 35.32, "PBEsol": 35.61, "LDA": 34.42}, "mean_polar_shift_of_Ti_along_a_b_c_A": {"r²SCAN+rVV10": [-0.032, -0.031, 0.004], "PBEsol": [-0.035, -0.037, 0.002], "LDA": [-0.031, -0.034, 0.004]}, "polarisation_of_the_ions'_shifts_by_formal_charges_uC_per_cm2": {"r²SCAN+rVV10": 5.9, "PBEsol": 5.7, "LDA": 6.0}, "what_explains_them_in_r²SCAN+rVV10": {"by_element": {"Ti": {"mean_bond_A": 1.92, "shortest_bond_A": 1.776, "coordination": 5.3, "largest_shift_A": 0.53, "mean_PBEsol_born_charge_along_a_b_c_e": [5.23, 5.23, 6.31]}, "Nd": {"mean_bond_A": 2.34, "shortest_bond_A": 2.261, "coordination": 6.0, "largest_shift_A": 0.48, "mean_PBEsol_born_charge_along_a_b_c_e": [4.25, 3.95, 4.83]}, "O": {"largest_shift_A": 0.52, "mean_PBEsol_born_charge_along_a_b_c_e": [-2.63, -2.62, -3.12]}, "F": {"largest_shift_A": 0.28, "mean_PBEsol_born_charge_along_a_b_c_e": [-1.37, -1.27, -2.18]}}, "framework's_bonds": {"ideal": 48, "lost": 3, "new": 1}, "valence_edge": {"over_the_mean_potential_at_the_oxygen_cores_eV": 122.38, "elements'_shares": {"O": 0.96}}, "conduction_edge": {"over_the_mean_potential_at_the_oxygen_cores_eV": 125.37, "elements'_shares": {"Ti": 0.94, "O": 0.05}}}, "changes": {"from": "rutile TiO₂, stress-free", "1000 over the mean static permittivity": {"r²SCAN+rVV10": 22.5, "PBEsol": 24.0, "LDA": 24.8, "methods_agree_on_the_sign": "yes"}, "the permittivity between fields of ±1 MV/cm along the most polarisable axis": {"r²SCAN+rVV10": -252.6, "PBEsol": -367.6, "LDA": -228.1, "methods_agree_on_the_sign": "yes"}, "the gap, in eV": {"r²SCAN+rVV10": 0.79, "PBEsol": 0.8, "LDA": 0.79, "HSE06": 0.82, "dielectric-dependent hybrid": 1.21, "methods_agree_on_the_sign": "yes"}}, "r²SCAN+rVV10_structure": {"cell_A": [[5.205, 5.228, -0.009], [4.52, -4.541, 0.005], [-4.861, -0.335, -5.975]], "fractional_positions": {"Ti": "0.3653 0.8775 0.7700; 0.1248 0.6217 0.2487; 0.8996 0.3667 0.7260; 0.6313 0.1288 0.2510; 0.9202 0.9967 0.9795; 0.8165 0.7504 0.5015; 0.4461 0.5186 0.0210", "Nd": "0.3011 0.2081 0.4981", "O": "0.3750 0.2021 0.8169; 0.3962 0.5938 0.7902; 0.0632 0.7408 0.5051; 0.3856 0.7981 0.4944; 0.0986 0.3052 0.2076; 0.0515 0.8783 0.1825; 0.1925 0.5182 0.0109; 0.8824 0.0638 0.7388; 0.8694 0.6806 0.7387; 0.6079 0.2531 0.5028; 0.9490 0.2577 0.5039; 0.6313 0.4440 0.2625; 0.3505 0.9978 0.0297; 0.6781 0.0063 0.9864; 0.6498 0.8249 0.2634", "F": "0.8142 0.4666 0.9705"}}, "notes_on_the_results": {"doubts": ["The rutile cell is partly rebuilt, since its framework has 1 bond that the ideal phase lacks.", "In r²SCAN+rVV10, PBEsol and the LDA the cell is polar, so its permittivity may be a frozen ferroelectric's, and far from that at room temperature."]}, "run_times": ["a search with the learned potential PET-MAD, 3 runs (24 atoms): 107 to 186 s each on 16 vCPUs (AMD EPYC).", "a search with the learned potential PET-MAD, 3 runs (24 atoms): 153 to 267 s each on 32 vCPUs (AMD EPYC).", "PBEsol relaxation in VASP, 14 runs (24 atoms): 170 to 1,223 s each on 16 vCPUs (AMD EPYC, Intel Xeon).", "PBEsol forces on displaced atoms in VASP, 16 runs (24 atoms): 777 to 1,567 s each on 16 vCPUs (AMD EPYC, Intel Xeon).", "r²SCAN+rVV10 relaxation in VASP, 4 runs (24 atoms): 844 to 1,671 s each on 16 vCPUs (AMD EPYC).", "PBEsol permittivity and Born charges by perturbation theory in VASP, 3 runs (24 atoms): 740 to 1,163 s each on 16 vCPUs (AMD EPYC).", "r²SCAN+rVV10 forces on displaced atoms in VASP, 10 runs (24 atoms): 610 to 1,555 s each on 16 vCPUs (AMD EPYC).", "r²SCAN+rVV10 relaxation under constant forces in VASP, 2 runs (24 atoms): 1,399 to 2,632 s each on 16 vCPUs (AMD EPYC).", "r²SCAN+rVV10 levels on a fine mesh in VASP (24 atoms): 474 s on 16 vCPUs (AMD EPYC).", "PBEsol relaxation under constant forces in VASP, 2 runs (24 atoms): 392 to 556 s each on 16 vCPUs (AMD EPYC).", "PBEsol levels on a fine mesh in VASP, 4 runs (24 atoms): 314 to 468 s each on 16 vCPUs (AMD EPYC).", "LDA relaxation in VASP, 3 runs (24 atoms): 205 to 469 s each on 16 vCPUs (AMD EPYC).", "LDA forces on displaced atoms in VASP, 7 runs (24 atoms): 89 to 931 s each on 16 vCPUs (AMD EPYC, Intel Xeon).", "LDA permittivity and Born charges by perturbation theory in VASP (24 atoms): 1,018 s on 16 vCPUs (AMD EPYC).", "LDA relaxation under constant forces in VASP, 2 runs (24 atoms): 308 to 404 s each on 16 vCPUs (AMD EPYC).", "LDA levels on a fine mesh in VASP (24 atoms): 293 s on 16 vCPUs (AMD EPYC).", "HSE06 single point in VASP, 3 runs (24 atoms): 456 to 598 s each on 32 vCPUs (AMD EPYC, Intel Xeon).", "dielectric-dependent hybrid single point in VASP (24 atoms): 542 s on 32 vCPUs (Intel Xeon)."]}